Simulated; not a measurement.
{"formula": "Sr2Ge", "space_group": "Pnma", "property": "Seebeck coefficient against doping and temperature", "of": {"carriers": "electrons"}, "method": {"name": "Boltzmann equation at a constant relaxation time, on HSE06's bands with spin–orbit coupling, as our own script fitted them to its levels and r²SCAN's", "program": "The DFT code and BoltzTraP2 26.3.1", "known_error": "In our tests on 16 doped crystals with gaps under 1 eV in r²SCAN, it missed 66 measured coefficients by 20 μV/K in the median, and nine in ten by under 70."}, "notes": ["BoltzTraP2 interpolated the bands from 161 k-points that symmetry leaves distinct, and misses further points near the edges by about 3 meV.", "Each mass is that of one parabolic band with as many electrons and the same conductivity or Seebeck coefficient. Those are of the electrons alone, and count the undoped crystal's own among them.", "The values without an axis are for grains of all orientations side by side.", "While one sign of carrier conducts, the coefficient depends on how the relaxation time changes with energy, and not on its length. The second set of values has scattering in proportion to the density of states, which in doped crystals missed measurements by more, nearly always falling short, and sometimes had the wrong sign.", "Doping only moves the Fermi level in the static crystal's bands, which is crude at 10²¹ per cm³. Phonon drag and polarons are left out, and whether the crystal can be so doped or so heated isn't calculated."], "caution": "Some of these results are doubtful; see the notes after them.", "structure": {"cell": {"a": 8.161, "b": 5.166, "c": 9.586}, "sites": [["Sr", "4c", 0.018, 0.25, 0.1737], ["Sr", "4c", 0.1502, 0.25, 0.5793], ["Ge", "4c", 0.2533, 0.25, 0.8994]], "relaxed_in": "r²SCAN", "starting_structure": "a measured one from the Crystallography Open Database"}, "values": {"net_doping_per_cm3": [1e+18, 1e+19, 1e+20, 1e+21], "seebeck_coefficient_microvolt_per_K": {"300 K": [-350, -165, -58, -46], "600 K": [-452, -261, -123, -82], "900 K": [-450, -346, -191, -109]}, "seebeck_coefficient_with_scattering_by_density_of_states_microvolt_per_K": {"300 K": [-298, -120, -18, 3], "600 K": [-384, -192, -42, 26], "900 K": [-415, -248, -78, 22]}, "seebeck_coefficient_by_axis_microvolt_per_K": {"a": {"300 K": [-350, -166, -67, -58], "600 K": [-461, -272, -141, -97], "900 K": [-366, -368, -218, -124]}, "b": {"300 K": [-348, -163, -52, -41], "600 K": [-445, -253, -111, -73], "900 K": [-463, -331, -174, -95]}, "c": {"300 K": [-358, -174, -68, -45], "600 K": [-469, -278, -139, -86], "900 K": [-500, -370, -211, -119]}}, "conductivity_over_relaxation_time_1e18_per_ohm_m_s": {"300 K": [0.1, 0.98, 7.8, 46], "600 K": [0.09, 0.88, 7.4, 44], "900 K": [0.1, 0.75, 6.5, 41]}, "conductivity_over_relaxation_time_by_axis_1e18_per_ohm_m_s": {"a": {"300 K": [0.052, 0.51, 4.3, 36], "600 K": [0.048, 0.47, 4.3, 35], "900 K": [0.064, 0.43, 4.0, 32]}, "b": {"300 K": [0.2, 2.0, 14, 70], "600 K": [0.17, 1.7, 13, 67], "900 K": [0.18, 1.4, 11, 61]}, "c": {"300 K": [0.049, 0.49, 4.7, 33], "600 K": [0.048, 0.47, 4.5, 32], "900 K": [0.058, 0.44, 4.1, 30]}}, "undoped_seebeck_coefficient_microvolt_per_K": {"600 K": -311, "900 K": -308}, "undoped_seebeck_coefficient_with_scattering_by_density_of_states_microvolt_per_K": {"600 K": -658, "900 K": -450}, "undoped_seebeck_coefficient_by_axis_microvolt_per_K": {"a": {"600 K": 198, "900 K": -52}, "b": {"600 K": -534, "900 K": -392}, "c": {"600 K": -519, "900 K": -424}}, "undoped_conductivity_over_relaxation_time_1e18_per_ohm_m_s": {"600 K": 0.0021, "900 K": 0.056}, "undoped_conductivity_over_relaxation_time_by_axis_1e18_per_ohm_m_s": {"a": {"600 K": 0.0019, "900 K": 0.044}, "b": {"600 K": 0.0034, "900 K": 0.095}, "c": {"600 K": 0.00096, "900 K": 0.03}}, "undoped_carriers_of_each_sign_per_cm3": {"600 K": 1.7e+16, "900 K": 5.8e+17}, "fermi_level_above_the_conduction_band_bottom_eV": {"300 K": [-0.04, 0.04, 0.2, 0.46], "600 K": [-0.14, -0.01, 0.18, 0.44], "900 K": [-0.26, -0.09, 0.13, 0.41]}, "conductivity_mass_in_electron_masses": {"300 K": [0.28, 0.29, 0.36, 0.61], "600 K": [0.31, 0.32, 0.38, 0.63], "900 K": [0.37, 0.38, 0.43, 0.69]}, "seebeck_mass_in_electron_masses": {"300 K": [0.33, 0.33, 0.42, 1.6], "600 K": [0.36, 0.37, 0.5, 1.4], "900 K": [0.48, 0.49, 0.64, 1.3]}, "highest_power_factor_over_relaxation_time_1e10_W_per_m_K2_s": {"300 K": 10, "600 K": 30, "900 K": 48}, "doping_at_that_power_factor_per_cm3": {"300 K": 9e+20, "600 K": 1e+21, "900 K": 1e+21}, "seebeck_coefficient_at_that_power_factor_microvolt_per_K": {"300 K": -48, "600 K": -82, "900 K": -109}, "with_a_coefficient_of_at_least_100_microvolt_per_K": {"highest_power_factor_over_relaxation_time_1e10_W_per_m_K2_s": {"300 K": 2.7, "600 K": 21}, "doping_at_that_power_factor_per_cm3": {"300 K": 1e+19, "600 K": 4e+20}, "seebeck_coefficient_at_that_power_factor_microvolt_per_K": {"300 K": -139, "600 K": -100}}, "gap_of_these_bands_eV": 0.82}, "ground_state": {"method": "r²SCAN", "program": "dft", "energy_above_hull_meV_per_atom": 0, "magnetic_order": "none"}, "notes_on_the_results": {"notes": ["The bands are r²SCAN's, corrected by a fit to HSE06's own levels at 48 k-points. Near the edges the fit misses a point that is left out of it by about 14 meV, on average.", "The bands have a gap of 0.82 eV, against a gap of 0.67 eV in r²SCAN with spin–orbit coupling. HSE06 was made self-consistent on a thin k-mesh, which can widen a narrow gap by about 0.05 eV.", "Within 0.3 eV of their bottom, the conduction bands have minima at Γ (one valley) and at Γ (one valley, 0.17 eV higher). Near the conduction band's bottom the fit misses one of HSE06's own levels by 27 meV, so a valley there may be only the fit's, and the electrons' masses and coefficients may be well off.", "The undoped crystal's own electrons and holes change the coefficient by 10 μV/K or more up to 10¹⁸ per cm³ at 900 K, and the second set's often at heavier doping and lower temperature too. Those values hang on the gap, and on giving electrons and holes the same relaxation time.", "The undoped values hang on the gap, and the coefficient above all on the assumption that electrons and holes have the same relaxation time. At 600 K they hold only for a perfect crystal, since a real one's defects can outnumber so few carriers. At 300 K the gap is too wide for the sums to give them.", "The highest power factor is sought among the dopings of 10¹⁷ to 10²¹ per cm³ that give the coefficient the carriers' own sign, and leave the Fermi level within 0.5 eV of the gap. At 600 and 900 K it is still rising at one of those limits. At 300 and 600 K its coefficient is under 100 μV/K in size, so the carriers' own conduction of heat would leave a poor thermoelectric.", "The remaining notes are on the crystal's structure and ground state.", "At its size, the gap in r²SCAN is typically 20 to 40% too narrow, by our tests, and can be under half the real one."]}, "run_times": {"this_property": ["r²SCAN+SOC single point with band energies, 6 runs (12 atoms, 54 k-points): from 17 s (bands at 6 k-points) to 2.0 min (bands at 64 k-points) on 16 vCPUs (AMD EPYC), summing to 4.8 min.", "Gaussian-process model of a hybrid's correction to the bands, 4 runs: 2 s each on 4 vCPUs, summing to 8 s.", "HSE06+SOC single point with band energies, 3 runs (12 atoms, 8 k-points, light settings): from 3.3 min (bands at 12 k-points) to 4.4 min (bands at 18 k-points) on 16 vCPUs (AMD EPYC), summing to 11 min.", "BoltzTraP2, band interpolation and Boltzmann transport (12 atoms, 15 bands, 161 irreducible k-points): 7 s on 4 vCPUs (AMD EPYC).", "BoltzTraP2, band interpolation and search for valleys (12 atoms, 15 bands, 161 irreducible k-points): 5 s on 4 vCPUs (AMD EPYC).", "Together these used 4.3 vCPU-hours."]}}